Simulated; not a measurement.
{"formula": "RbLaMgS3", "space_group": "Cmcm", "property": "relaxed structure and formation energy", "method": {"name": "r²SCAN+rVV10", "program": "dft"}, "notes": ["A learned potential took the relaxation's first steps, and DFT finished it. No distortion of lower symmetry was looked for, except any that an order of spins or orbitals brings, so the crystal may be unstable against one.", "The hull is built from a list of measured and predicted phases of these elements, in the same method. Most of those were relaxed by a learned potential and then loosely by DFT, which in a few left the potential's cell as it was.", "A label such as S1 counts that element's sites, in the structure's order.", "Our list of phases has no other structure of this formula, so none was compared.", "The gap in r²SCAN+rVV10 is typically 20 to 30% too narrow, by our tests."], "values": {"formation_energy_eV_per_atom": -1.947, "energy_above_hull_meV_per_atom": 80, "cohesive_energy_eV_per_atom": 4.63, "band_gap_eV": 3.3, "gap_is_direct": false, "least_direct_gap_eV": 3.42, "density_g_per_cm3": 3.3, "volume_Å3_per_atom": 28.9, "magnetic_order": "none", "dimensions_of_bonding": 3, "is_polar": false, "nearest_neighbours_Å": {"Mg–S": 2.4, "La–S": 2.88, "Rb–S": 3.41}, "neighbours": {"Rb": "8 S (2 at 3.41, 4 at 3.53 and 2 at 4.00 Å) and 3 Mg (2 at 3.82 and 1 at 4.00 Å) [1 more S at 4.50 Å]", "La": "6 S (4 at 2.88 and 2 at 2.95 Å) [LaS₆ octahedron, angles 84 to 96°]", "Mg": "4 S (2 at 2.40 and 2 at 2.51 Å) [MgS₄ tetrahedron, angles 106 to 118°]", "S1": "2 Mg at 2.51 Å (116° apart), 2 La at 2.95 Å and 2 Rb at 3.41 Å", "S2": "1 Mg at 2.40 Å, 2 La at 2.88 Å and 3 Rb (2 at 3.53 and 1 at 4.00 Å)"}, "shortest_distances_of_other_pairs_Å": {"La–Mg": 3.59}, "lowest_mixture_of_other_formulas": [{"formula": "RbLaS2", "space_group": "R-3m", "share_of_atoms": 0.667, "formation_energy_eV_per_atom": -2.191, "structure_is_from": "the Materials Project"}, {"formula": "MgS", "space_group": "Fm-3m", "share_of_atoms": 0.333, "formation_energy_eV_per_atom": -1.699, "structure_is_from": "the Materials Project"}], "energy_above_that_mixture_meV_per_atom": 80}, "structure": {"cell": {"a": 4.264, "b": 14.328, "c": 11.353}, "sites": [["Rb", "4c", 0, 0.2579, 0.25], ["La", "4a", 0, 0, 0], ["Mg", "4c", 0, 0.5368, 0.25], ["S", "4c", 0, 0.9439, 0.25], ["S", "8f", 0, 0.3766, 0.5693]], "relaxed_in": "r²SCAN+rVV10", "before_relaxation": {"source": "a calculated one from the Open Quantum Materials Database", "space_group": "Cmcm", "cell": {"a": 4.275, "b": 14.796, "c": 11.398}, "sites": [["Rb", "4c", 0, 0.2571, 0.25], ["La", "4a", 0, 0, 0], ["Mg", "4c", 0, 0.5346, 0.25], ["S", "4c", 0, 0.9441, 0.25], ["S", "8f", 0, 0.3811, 0.5696]]}}, "notes_on_the_results": {"notes": ["Through its 6 S, La shares edges with 2 La and 4 Mg, and corners with 2 La (La–S–La 148°). Through its 4 S, Mg shares edges with 4 La, and corners with 2 Mg (Mg–S–Mg 116°). That count leaves out Rb.", "The formation energy is relative to bcc Rb, double hcp La, hcp Mg and orthorhombic S₈.", "No moments survive from a start with parallel spins.", "The band gap is indirect, from a point near k = (0.23, 0.98, 0) to the zone-boundary point k = (0, 1, 0). The least direct gap lies at the zone-boundary point k = (0, 1, 0). Here k is in the reciprocal axes of the conventional cell."], "on_the_method": {"known_error": "On compounds with a large volume per atom in our tests, it missed measured formation enthalpies by 0.06 eV per atom and volumes by 1.7% on average. Its competing phases and elements may have used any of our builds. Put on one zero, their energies agreed within 0.13 meV per atom in nine of ten, but about one magnetic run in fifty ended in another state."}}, "run_times": {"relaxation_and_ground_state": ["The learned potential PET-MAD, first guess at the structure, which DFT may not use (12 atoms): 14 s on 4 vCPUs (Intel Xeon).", "r²SCAN+rVV10 single point, 2 runs (12 atoms): 20 s (108 k-points) and 24 s (24 k-points, spin-polarised) on 4 vCPUs (Intel Xeon).", "r²SCAN+rVV10 relaxation (12 atoms, 24 k-points, 5 steps): 22 s on 4 vCPUs (Intel Xeon).", "r²SCAN+rVV10 single point with band energies (12 atoms, 24 k-points, bands at 58 k-points): 7 s on 16 vCPUs (Intel Xeon).", "r²SCAN+rVV10 single point with band energies, 2 runs (12 atoms, 24 k-points, bands at 10 k-points): 15 to 16 s each on 4 vCPUs (Intel Xeon).", "Together these used 9.3 vCPU-minutes."]}}